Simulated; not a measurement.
{"formula": "CdGaSbS", "space_group": "R3m", "property": "point defect", "of": {"defect": "Ga on Cd's site"}, "method": {"name": "r²SCAN+rVV10 supercell at one k-point, searched from several starting structures in PBEsol, corrected for its size, and set against HSE06's band edges", "program": "VASP 6.6.1, with our DFT code for the band edges and the permittivity, and pydefect 0.10.1 for the correction", "known_error": "This sort of defect wasn't checked systematically, but donors' levels deeper than 0.1 eV were 0.4 eV from measured ones on average, and anion vacancies' 0.6 eV; formation energies were 0.5 eV off for Schottky and Frenkel pairs, nearly all in halides, and a like calculation of neutral oxygen vacancies was 0.8 eV off."}, "notes": ["Charges from +1 to −1 were calculated, in a supercell of 48 atoms whose images lie 11.2 Å apart. There, at one mean-value k-point, away from Γ, VASP relaxed eleven defect structures with PBEsol, and then, with r²SCAN+rVV10, the best at each charge that the defect held. A relaxation stops, often at its first step in the second functional, once it is predicted to gain under 4 meV more in the first or 8 meV in the second, and that gain is counted. One that runs out of steps may have up to 50 meV left. The size correction (after Kumagai and Oba) uses a static permittivity of 11.7 to 12.4 by axis.", "The remaining notes are on the crystal's structure and ground state.", "Without spin–orbit coupling, a narrow gap in r²SCAN+rVV10 of a compound of Sb, Te, Hg or Tl can be too wide as well as too narrow.", "With spin–orbit coupling a gap in r²SCAN+rVV10 is usually too narrow, so it needn't be nearer the real one than the gap without."], "caution": "Some of these results are doubtful; see the notes after them.", "values": {"host_band_gap_eV": 0.91, "stable_charges": [1, -1], "further_charges_may_be_stable": true, "transition_levels": [{"charges": "+1/-1", "above_valence_band_eV": 0.87, "below_conduction_band_eV": 0.04}], "formation_energy_with_fermi_level_at_valence_band_top_eV": {"+1": 0.3, "-1": 2.04}, "formation_energy_with_fermi_level_in_mid_gap_eV": 0.76, "growth_for_these_energies": {"favours_the_defect": "most", "chemical_potentials_from_elements_at_0_K_eV": {"Ga": 0.0, "Cd": -0.02}, "in_equilibrium_with": ["the phases into which the crystal would decompose, in its place", "solid CdS from the Materials Project", "solid GaS from the Materials Project"]}, "opposite_growth": {"chemical_potentials_from_elements_at_0_K_eV": {"Ga": -0.25, "Cd": 0.0}, "in_equilibrium_with": ["the phases into which the crystal would decompose, in its place", "solid GaSb from the Materials Project", "solid CdSb from the Materials Project"], "adds_to_formation_energy_eV": 0.27}}, "structure": {"cell": {"a": 4.239, "c": 20.65}, "sites": [["Cd", "3a", 0, 0, 0], ["Ga", "3a", 0, 0, 0.489], ["Sb", "3a", 0, 0, 0.8655], ["S", "3a", 0, 0, 0.3762]], "relaxed_in": "r²SCAN+rVV10", "starting_structure": "a calculated one, made by putting other elements into a structure from the Materials Project or the Crystallography Open Database and relaxing it with the learned potential PET-OMat"}, "ground_state": {"method": "r²SCAN+rVV10", "program": "our DFT code", "energy_above_hull_meV_per_atom": 14, "magnetic_order": "none"}, "repeats": [{"of": "the study of a defect", "report": ["With r²SCAN+rVV10, our DFT code recomputed the charge states that are stable or nearly so, on VASP's structures, with its own PAW files and elemental energies. The conditions of growth, the permittivity and HSE06's shift of the band edges weren't recomputed. Our DFT code's orbitals weren't examined, so VASP's runs decide which states count, and which of them move with a band edge. VASP's values are in brackets. Counting from the valence-band top, it has (+1/−1) at 0.88 eV (0.87 eV). The defect's formation energy in mid-gap is 0.76 eV (0.76 eV)."], "run_times": {"this_calculation": ["Our DFT code, r²SCAN+rVV10 single point, 4 runs (48 atoms, 1 k-point): from 41 s to 82 s (spin-polarised) on 4 vCPUs (Intel Xeon), summing to 3.5 min.", "pydefect, finite-size charge corrections, 2 runs: 2 s each on 4 vCPUs (AMD EPYC).", "Our DFT code, r²SCAN+rVV10 single point with band energies, 2 runs (4 atoms, 196 k-points): 9 s (bands at 4 k-points) and 11 s (bands at 26 k-points) on 4 vCPUs (Intel Xeon).", "Together these used 15 vCPU-minutes."]}}], "notes_on_the_results": {"notes": ["Aligned by the mean electrostatic potential, HSE06's valence-band top lies 0.17 eV below r²SCAN+rVV10's, and its conduction-band bottom 0.24 eV above r²SCAN+rVV10's, whose gap is 0.50 eV with the supercell's settings. These values leave out spin–orbit coupling, which narrows the ground state's gap by 0.20 eV. Unless it is said below, a deep level stays put while those edges move, so its depth changes by that edge's shift.", "The level (+1/−1) takes more than one electron at once, but there the charge 0 lies 0.03 eV higher by a hydrogen-like estimate, so near that a negative U isn't shown.", "At a charge of +1, it has 3 S at 2.39 Å and 1 Sb at 2.67 Å, where Cd had 3 S at 2.60 Å and 1 Sb at 2.78 Å. At a charge of −1, it has 3 S at 2.71 to 2.74 Å and 1 Sb at 3.02 Å, where Cd had 3 S at 2.60 Å and 1 Sb at 2.78 Å, and lies 0.6 Å off the site.", "These energies put the crystal 14 meV per atom above its competing phases of other formulas, which is within the functional's error, so it is taken as level with them, which narrows the chemical potentials' range or fixes them.", "The level (+1/−1) lies inside r²SCAN's own conduction band, and would leave the gap if it moved with that edge to HSE06's. The level (+1/−1) lies so near the conduction-band bottom that the charge −1 may not be stable. Only the nearest neighbours are listed, so longer bonds may be left out."]}, "run_times": {"this_property": ["Our DFT code, r²SCAN single point, 2 runs (4 atoms): 6 s (108 k-points) and 8 s (392 k-points) on 4 vCPUs (AMD EPYC).", "Our DFT code, r²SCAN single point with band energies, 4 runs (4 atoms): from 5 s (196 k-points, bands at 4 k-points) to 13 s (242 k-points, bands at 150 k-points) on 4 vCPUs (AMD EPYC), summing to 32 s.", "Our DFT code, HSE06 single point with band energies (4 atoms, 196 k-points, bands at 1 k-point): 36 s on 16 vCPUs (AMD EPYC).", "Our DFT code, r²SCAN DFPT Γ-point phonons, permittivity and Born charges with their ground state (4 atoms, 392 k-points, further k-points of its own for the field's response): 1.7 min on 4 vCPUs (AMD EPYC).", "pydefect, finite-size charge corrections, 13 runs: 1 to 2 s each on 4 vCPUs, summing to 21 s.", "Its runs, timed or not, include those on the perfect crystal, and any on an element, but not those behind its hull of competing phases."]}}